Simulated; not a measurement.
{"formula": "La6RhIr2Au", "space_group": "R3", "property": "relaxed structure and formation energy", "method": {"name": "r²SCAN", "program": "our DFT code", "known_error": "On alloys and other crystals with few anions or none in our tests, it missed measured formation enthalpies by 0.05 eV per atom and volumes by 1.5% on average. Its competing phases and elements may have used any of our builds. Put on one zero, their energies agreed within 0.13 meV per atom in nine of ten, but about one magnetic run in fifty ended in another state."}, "notes": ["The values with spin–orbit coupling rest on a further run, with no atom moved. All the others leave it out. In our tests on six compounds, our DFT code and VASP differed by 0.01 eV per atom on average in the coupling's effect on the formation energy.", "The hull is built from a list of measured and predicted phases of these elements, in the same method. Most of those were relaxed by a learned potential and then loosely by DFT, which in a few left the potential's cell as it was.", "In our tests the cohesive energies of 22 transition metals missed by 0.4 eV per atom on average, and a compound carries its elements' errors in proportion.", "The states at the Fermi level are averaged over about 0.1 eV.", "A label such as La1 counts that element's sites, in the structure's order.", "The formation energy is relative to double hcp La, fcc Rh, fcc Ir and fcc Au.", "Our list of phases has no other structure of this formula, so none was compared."], "values": {"formation_energy_eV_per_atom": -0.7, "energy_above_hull_meV_per_atom": 60, "cohesive_energy_eV_per_atom": 5.37, "band_gap_eV": 0.0, "states_at_fermi_level_per_eV_per_atom": 0.65, "unenhanced_sommerfeld_coefficient_mJ_per_K2_per_mol_of_atoms": 1.54, "density_g_per_cm3": 8.0, "volume_Å3_per_atom": 31.49, "magnetic_order": "none", "formation_energy_with_spin_orbit_eV_per_atom": -0.684, "band_gap_with_spin_orbit_eV": 0.0, "states_at_fermi_level_with_spin_orbit_per_eV_per_atom": 0.66, "dimensions_of_bonding": 3, "is_polar": true, "nearest_neighbours_Å": {"La–Ir": 2.88, "La–Rh": 2.9, "La–Au": 3.08}, "neighbours": {"La1": "2 Ir at 2.89 and 2.94 Å, 1 Rh at 2.90 Å and 1 Au at 3.13 Å", "La2": "2 Ir at 2.88 and 2.94 Å, 1 Rh at 2.90 Å, 1 Au at 3.08 Å and 3 La (2 at 3.91 and 1 at 3.96 Å)", "Rh": "6 La at 2.90 Å [octahedron, angles 85 to 97°]", "Ir1": "6 La (3 at 2.89 and 3 at 2.94 Å) [octahedron, angles 83 to 93°]", "Ir2": "6 La (3 at 2.88 and 3 at 2.94 Å) [octahedron, angles 86 to 92°]", "Au": "6 La (3 at 3.08 and 3 at 3.13 Å) [octahedron, angles 84 to 99°]"}, "shortest_distances_of_other_pairs_Å": {"Ir–Au": 3.68, "Rh–Ir": 3.7}, "lowest_mixture_of_other_formulas": [{"formula": "La4Ir2Au", "space_group": "Pnma", "share_of_atoms": 0.389, "formation_energy_eV_per_atom": -0.819, "structure_is_by_analogy": true}, {"formula": "La4Rh3", "space_group": "I-43d", "share_of_atoms": 0.233, "formation_energy_eV_per_atom": -0.736, "structure_is_from": "the Materials Project"}, {"formula": "La2Ir", "space_group": "Pnma", "share_of_atoms": 0.2, "formation_energy_eV_per_atom": -0.685, "structure_is_from": "Alexandria"}, {"formula": "La5IrAu2", "space_group": "Pnma", "share_of_atoms": 0.178, "formation_energy_eV_per_atom": -0.747, "structure_is_by_analogy": true}], "energy_above_that_mixture_meV_per_atom": 60}, "structure": {"cell": {"a": 7.345, "c": 20.221}, "sites": [["La", "9b", -0.0018, 0.3406, 0], ["La", "9b", 0.041, 0.6954, 0.8289], ["Rh", "3a", 0, 0, 0.0722], ["Ir", "3a", 0, 0, 0.2554], ["Ir", "3a", 0, 0, 0.75], ["Au", "3a", 0, 0, 0.568]], "relaxed_in": "r²SCAN", "before_relaxation": {"source": "a calculated one from the Alexandria database", "space_group": "R3", "cell": {"a": 7.358, "c": 20.263}, "sites": [["La", "9b", 0.0026, 0.3409, 0], ["La", "9b", 0.0359, 0.694, 0.8287], ["Rh", "3a", 0, 0, 0.0743], ["Ir", "3a", 0, 0, 0.2532], ["Ir", "3a", 0, 0, 0.7478], ["Au", "3a", 0, 0, 0.5708]]}}, "notes_on_the_results": {"notes": ["DFT reaches this structure both by itself and after a learned potential has taken the relaxation's first steps. No distortion of lower symmetry was looked for, except any that an order of spins or orbitals brings, so the crystal may be unstable against one.", "No lower state came from starting with parallel spins."]}, "run_times": {"relaxation_and_ground_state": ["The learned potential PET-MAD, first guess at the structure, which DFT may not use (10 atoms): 16 s on 4 vCPUs (AMD EPYC).", "Our DFT code, r²SCAN single point, 5 runs (10 atoms): from 14 s (100 k-points, light settings) to 47 s (100 k-points, spin-polarised, light settings) on 4 vCPUs (AMD EPYC), summing to 2.6 min.", "Our DFT code, r²SCAN single point (10 atoms, 324 k-points): 21 s on 16 vCPUs (AMD EPYC).", "Our DFT code, r²SCAN relaxation, 2 runs (10 atoms): 12 s (4×4×4 k-mesh, 3 steps) and 28 s (5×5×5 k-mesh, 8 steps) on 16 vCPUs (AMD EPYC).", "Our DFT code, r²SCAN single point with band energies (10 atoms, 162 k-points, bands at 145 k-points): 33 s on 16 vCPUs (AMD EPYC).", "Our DFT code, r²SCAN single point with density of states (10 atoms, 4×4×4 k-mesh, 8×8×8 k-mesh for the density of states): 16 s on 16 vCPUs (AMD EPYC).", "Our DFT code, r²SCAN+SOC single point with density of states (10 atoms, 4×4×4 k-mesh, 8×8×8 k-mesh for the density of states): 67 s on 16 vCPUs (AMD EPYC).", "Together these used 59 vCPU-minutes."]}}